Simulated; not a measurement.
{"formula": "C8H4O8Pb2", "space_group": "P-1", "property": "Bader charges", "method": {"name": "r²SCAN+rVV10, with Bader's analysis of the density", "program": "our DFT code", "known_error": "In our tests on over 100 crystals, our DFT code's and VASP's mean charges of an element differed by 0.01 e in the median, and by about 0.3 e at most, in perchlorates, where our DFT code's match a calculation with all the electrons."}, "notes": ["Sites are numbered by element in the order of the structure's list, and are given only where an element's atoms differ by 0.05 e or more.", "A Bader charge is not an oxidation state: in a salt it's usually smaller, and in an alloy it also counts how the atoms share the space.", "Our own script averages the atoms' charges, and gives any maximum of the density on a bond between two like atoms of a non-metal or metalloid to those atoms.", "The values leave out spin–orbit coupling.", "The remaining notes are on the crystal's structure and ground state.", "The gap in r²SCAN+rVV10 is typically 20 to 30% too narrow, by our tests.", "With spin–orbit coupling a gap in r²SCAN+rVV10 is usually too narrow, so it needn't be nearer the real one than the gap without."], "structure": {"cell": {"a": 7.847, "b": 8.142, "c": 8.697, "alpha": 72.39, "beta": 65.39, "gamma": 73.71}, "sites": [["Pb", "2i", 0.1039, 0.1926, 0.2864], ["Pb", "2i", 0.2957, 0.7093, 0.0774], ["H", "2i", 0.0477, 0.4045, 0.7293], ["H", "2i", 0.2058, 0.1512, 0.9099], ["H", "2i", 0.3881, 0.1648, 0.5205], ["H", "2i", 0.4752, 0.3883, 0.6229], ["C", "2i", 0.131, 0.0617, 0.6749], ["C", "2i", 0.1918, 0.3797, 0.6339], ["C", "2i", 0.2, 0.5039, 0.4632], ["C", "2i", 0.2649, 0.1813, 0.6389], ["C", "2i", 0.2811, 0.4824, 0.8494], ["C", "2i", 0.3268, 0.1746, 0.7876], ["C", "2i", 0.3333, 0.372, 0.7197], ["C", "2i", 0.5026, 0.9603, 0.1994], ["O", "2i", 0.0097, 0.026, 0.8231], ["O", "2i", 0.1242, 0.6628, 0.4623], ["O", "2i", 0.1486, -0.0038, 0.5512], ["O", "2i", 0.1564, 0.6169, 0.8545], ["O", "2i", 0.2833, 0.4437, 0.3272], ["O", "2i", 0.3644, 0.9191, 0.1894], ["O", "2i", 0.3695, 0.4272, 0.9557], ["O", "2i", 0.5031, 0.1139, 0.2025]], "relaxed_in": "r²SCAN+rVV10", "starting_structure": "a measured one from the Crystallography Open Database"}, "values": {"mean_charges_e": {"Pb": 1.52, "H": 0.06, "C": 0.86, "O": -1.27}, "charges_of_unlike_sites_e": {"H1": 0.02, "H2": 0.07, "H3": 0.08, "H4": 0.06, "C1": 1.7, "C2": 0.02, "C3": 1.7, "C4": 0.0, "C5": 1.71, "C6": 0.01, "C7": 0.01, "C8": 1.71}, "mean_basin_volumes_Å3": {"Pb": 21.5, "H": 5.8, "C": 6.0, "O": 15.1}}, "ground_state": {"method": "r²SCAN+rVV10", "program": "our DFT code", "energy_above_hull_meV_per_atom": 159, "magnetic_order": "none"}, "run_times": {"this_property": ["Our DFT code, r²SCAN+rVV10 single point with Bader charges (44 atoms, 100 k-points): 41 s on 16 vCPUs (AMD EPYC)."]}}